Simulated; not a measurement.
{"formula": "C6H3KN2O4", "space_group": "Cc", "property": "electric field gradients and quadrupole couplings", "method": {"name": "r²SCAN+rVV10", "program": "dft", "known_error": "In our tests on 74 crystals, 83 quadrupole couplings of various elements lay typically 10% from the measured ones, and within 25% four times in five, though small ones can be far off."}, "notes": ["The gradients are for atoms at rest. Vzz is the tensor's principal value of largest size. A coupling is the size of eQVzz/h, for the isotope's tabulated quadrupole moment Q (Stone, IAEA, INDC(NDS)-0833, 2021). A site's number counts its element's sites in the structure's order.", "Our tests had no ²H, and no ¹⁴N in a molecule. Where water or a CH₃, NH₃ or NH₄ group turns, a measured coupling is an average, and can be far smaller.", "The remaining notes are on the crystal's structure and ground state.", "The gap in r²SCAN+rVV10 is typically 20 to 30% too narrow, by our tests."], "structure": {"cell": {"a": 4.207, "b": 12.348, "c": 13.736, "beta": 91.99}, "sites": [["K", "4a", 0, -0.0004, 0], ["C", "4a", -0.0008, 0.4406, 0.7489], ["C", "4a", 0.0984, 0.2716, 0.1069], ["C", "4a", 0.1803, 0.2838, 0.8161], ["C", "4a", 0.3156, 0.216, 0.1814], ["C", "4a", 0.3964, 0.2276, 0.8904], ["C", "4a", 0.4977, 0.2753, 0.2488], ["O", "4a", 0.0656, 0.2064, 0.4429], ["O", "4a", 0.0902, 0.3714, 0.1021], ["O", "4a", 0.4045, 0.128, 0.8956], ["O", "4a", 0.4308, 0.2942, 0.5544], ["N", "4a", 0.1784, 0.3919, 0.8177], ["N", "4a", 0.3193, 0.1078, 0.1801], ["H", "4a", -0.0001, 0.4718, 0.2488], ["H", "4a", 0.244, 0.2497, 0.4975], ["H", "4a", 0.4973, 0.363, 0.2487]], "relaxed_in": "r²SCAN+rVV10", "starting_structure": "a measured one from the Crystallography Open Database"}, "values": {"sites": {"K": {"Vzz_1e21_V_per_m2": -3.01, "asymmetry": 0.47, "isotope": "39K", "quadrupole_coupling_size_MHz": 4.39, "highest_NQR_line_MHz": 2.27}, "C1": {"Vzz_1e21_V_per_m2": 3.56, "asymmetry": 0.8}, "C2": {"Vzz_1e21_V_per_m2": 3.61, "asymmetry": 0.41}, "C3": {"Vzz_1e21_V_per_m2": 3.2, "asymmetry": 0.4}, "C4": {"Vzz_1e21_V_per_m2": 3.27, "asymmetry": 0.39}, "C5": {"Vzz_1e21_V_per_m2": 3.62, "asymmetry": 0.47}, "C6": {"Vzz_1e21_V_per_m2": 3.34, "asymmetry": 0.05}, "O1": {"Vzz_1e21_V_per_m2": 10.9, "asymmetry": 0.61, "isotope": "17O", "quadrupole_coupling_size_MHz": 6.73, "highest_NQR_line_MHz": 1.9}, "O2": {"Vzz_1e21_V_per_m2": -14.2, "asymmetry": 0.22, "isotope": "17O", "quadrupole_coupling_size_MHz": 8.81, "highest_NQR_line_MHz": 2.62}, "O3": {"Vzz_1e21_V_per_m2": -14.3, "asymmetry": 0.19, "isotope": "17O", "quadrupole_coupling_size_MHz": 8.87, "highest_NQR_line_MHz": 2.64}, "O4": {"Vzz_1e21_V_per_m2": 10.6, "asymmetry": 0.77, "isotope": "17O", "quadrupole_coupling_size_MHz": 6.59, "highest_NQR_line_MHz": 1.81}, "N1": {"Vzz_1e21_V_per_m2": -9.78, "asymmetry": 0.38, "Vzz_axis": "at 57° to its shortest bond (to C)", "isotope": "14N", "quadrupole_coupling_size_MHz": 4.84, "highest_NQR_line_MHz": 4.09}, "N2": {"Vzz_1e21_V_per_m2": -9.8, "asymmetry": 0.39, "Vzz_axis": "at 57° to its shortest bond (to C)", "isotope": "14N", "quadrupole_coupling_size_MHz": 4.84, "highest_NQR_line_MHz": 4.1}, "H1": {"Vzz_1e21_V_per_m2": 2.78, "asymmetry": 0.09, "isotope": "2H", "quadrupole_coupling_size_MHz": 0.192, "highest_NQR_line_MHz": 0.148}, "H2": {"Vzz_1e21_V_per_m2": 0.43, "asymmetry": 0.54, "isotope": "2H", "quadrupole_coupling_size_MHz": 0.03, "highest_NQR_line_MHz": 0.026}, "H3": {"Vzz_1e21_V_per_m2": 2.87, "asymmetry": 0.02, "isotope": "2H", "quadrupole_coupling_size_MHz": 0.198, "highest_NQR_line_MHz": 0.15}}}, "ground_state": {"method": "r²SCAN+rVV10", "program": "dft", "energy_above_hull_meV_per_atom": 185, "magnetic_order": "none"}, "notes_on_the_results": {"notes": ["By Löwdin's projections, N1's p orbital along the axis of Vzz holds 1.62 electrons, and the two across it 1.13 each on average; N2's p orbital along the axis of Vzz holds 1.62 electrons, and the two across it 1.13 each on average. These counts move charge from anions to cations, so they compare only between sites with like neighbours, and to about 0.03 electron. In our tests such counts followed large changes of a gradient, but not always those of about 10%."]}, "run_times": {"this_property": ["r²SCAN+rVV10 single point with electric field gradients (32 atoms, 108 k-points): 20 s on 16 vCPUs (AMD EPYC).", "r²SCAN+rVV10 single point (32 atoms, 108 k-points): 32 s on 16 vCPUs (AMD EPYC).", "Together these used 14 vCPU-minutes."]}}